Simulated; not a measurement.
{"property": "adsorption energy", "adsorbate": "SiH2(NEt2)2", "adsorbate_name": "bis(diethylamino)silane", "adsorbate_formula": "C8H22N2Si", "surface": "amorphous SiO₂ with 4.1 OH per nm²", "series": ["Adsorption of the disubstituted silanes, SiH2X2, on amorphous SiO₂ with 4.1 OH per nm², changing the group X", "Adsorption of SiH2(NEt2)2 on hydroxylated amorphous oxides, changing the oxide", "Adsorption of SiH2(NEt2)2 on hydroxylated SiO₂, changing its form and face", "Adsorption of SiH2(NEt2)2 on the metals, nitrides and oxides that meet in selective deposition, changing the surface", "Adsorption of SiH2(NEt2)2 on amorphous SiO₂, changing how the surface is ended"], "definition": "The energy of the slab with one adsorbate, less those of the relaxed clean slab and the free adsorbate, so that a negative one means binding. It has no zero-point, thermal or spin–orbit term.", "method": "Plane-wave PAW DFT, with a dipole correction and Gaussian smearing of 0.01 eV, extrapolated to none. r²SCAN+rVV10 relaxed the slabs at a cutoff of 570 eV with the Γ point. rev-vdW-DF2, RPBE-D3, HSE06-D3 and ωB97M-V are self-consistent single points on those structures, at 510 eV (570 for ωB97M-V). D3 is the dftd3 library's, with zero damping for RPBE and Becke–Johnson damping for HSE06. The free adsorbate is in a box, at Γ, relaxed from a conformer that the learned potential OrbMol chose. The DFT code's cutoffs are the middle of a smooth edge, and its single points have its search for lower electronic states. The slab's runs have no spin, and that with the adsorbate was tested for a magnetic state.", "slab": "The slab was cut from a glass that the learned potential PET-MAD-S 1.6 quenched from the melt, and that r²SCAN+rVV10 relaxed to zero stress. Its lower part is held, and the cut bonds there are capped with H or OH. That potential chose which silanols to condense, and annealed the top, and r²SCAN+rVV10 then chose among several forms. Its cell has 60 O, 29 Si and 12 H, and one adsorbate on one side, which is 0.69 per nm².", "search": "The learned potential PET-MAD with D3 and another learned potential proposed poses from 240 starts and 48 further moves. DFT took a few steps in 10 trials, and went on to relax 4. The search was for the whole molecule, and didn't look for its reactions, whose products may lie much lower. Starts were put in contact, so a barrier may lie between the gas and a structure here.", "known_errors": "Against 14 measured energies of small molecules on hydroxylated silica, r²SCAN+rVV10 failed our check. It missed them by 0.51 eV on average (95% of their mean), mostly binding too strongly, and changes between like cases by 0.30 eV (326%). The other methods' errors in the energies were 83% in rev-vdW-DF2, 78% in RPBE-D3, 101% in HSE06-D3 and 93% in ωB97M-V. All but one of those cases set a powder against the best site of a small patch of glass, which has deep hollows and strained Si. They leave out additions across a Si–O bond, by a rule made after the first results. On quartz, the one crystal, r²SCAN+rVV10's error was 5%. None of those adsorbates had Si. In 76 adsorptions of molecules on silicon and, less often, its oxide and nitride, mostly weak ones, the mean differences from our values corrected to CCSD(T) were 8% (0.05 eV) for r²SCAN+rVV10, 10% for rev-vdW-DF2, 12% for ωB97M-V, 15% for RPBE-D3 and 17% for HSE06-D3. In 70 random cases, two searches that were at least as thorough as this one differed by over 0.05 eV in five (by up to 1.2 eV, or about 50%), and in a sixth only one of them found a minimum with the molecule whole. So a lower structure is missed in a few per cent or more. In 25 cases, 1.3 to 2 times the area moved the energy by 0.02 eV on average (1%), and 0.19 at most. In 27 cases on nine crystalline faces, a slab half as thick again moved it by 0.01 eV on average (1%) and 0.08 at most, but on rutile TiO₂(110) the thickness moved it by up to 0.3 eV (12%). ", "notes": ["This is one patch of 1.5 nm² of one glass, whose sites differ from each other and from other patches'. It has strained small rings, and hollows about 5 Å deep.", "The energies here count from a higher, metastable form."], "adsorption_energy_eV": {"r²SCAN+rVV10": -1.17, "rev-vdW-DF2": -1.09, "RPBE-D3": -1.12, "HSE06-D3": -1.3, "ωB97M-V": -1.21}, "agreement": "The 5 functionals agree on the sign. They span 0.21 eV, or 18% of r²SCAN+rVV10's value.", "log10_of_the_desorption_rate_per_s": {"about": "Only an estimate, which takes the binding energy for the barrier. Its prefactor of 1e16 per second is assumed, and could be off by two or three powers of ten. Each 0.1 eV of error in the energy is about another, and r²SCAN+rVV10 mostly binds too strongly, so the true rate is probably higher, and may lie outside the range. A reaction may come first.", "150 °C": {"r²SCAN+rVV10": 2, "range_over_the_functionals": [1, 3]}, "300 °C": {"r²SCAN+rVV10": 6, "range_over_the_functionals": [5, 6]}}, "in_r²SCAN+rVV10": {"geometry": {"about": "A bond here is a distance within 0.4 Å of the sum of two covalent radii, or 0.3 Å with H.", "binding": "No atom of it is within bonding distance of the surface. It accepts 1 hydrogen bond.", "hydrogen_bonds_ang": [{"surface O–H···N": 1.8}], "height_of_its_lowest_C_over_the_outermost_O_ang": -1.67, "its_most_changed_bonds_free_and_adsorbed_ang": {"Si–N": [[1.713, 1.741], [1.711, 1.699]], "C–N": [[1.455, 1.475], [1.457, 1.476], [1.455, 1.465], [1.458, 1.463]], "Si–H": [[1.491, 1.473], [1.489, 1.499]]}, "largest_move_in_the_slab_but_for_H_ang": {"O": 0.25}, "shortest_distance_to_its_periodic_images_ang": 3.94}, "parts_of_the_energy_eV": {"straining_the_slab": 0.19, "straining_the_adsorbate": 0.17, "between_its_periodic_images_without_the_slab": -0.01, "joining_the_two_in_those_shapes": -1.52}, "rVV10's_term_within_the_whole_eV": -0.67, "bader_charges_e": {"net_on_the_adsorbate's_atoms": 0.12, "at_its_closest_bonds_before_and_after": {"surface H (which had bonds to 1 O)": [0.61, 0.64], "adsorbate N (which had bonds to 2 C and 1 Si)": [-1.55, -1.51]}}, "dipole_of_the_free_adsorbate_debye": 1.08, "shift_of_the_vacuum_level_on_adsorption_eV": -0.28, "other_relaxed_structures": [{"binding": "No atom of it is within bonding distance of the surface. It accepts 2 hydrogen bonds.", "energy_from_the_same_zero_eV": -1.16}, {"binding": "No atom of it is within bonding distance of the surface, and it has no ordinary hydrogen bond.", "energy_from_the_same_zero_eV": -0.96}], "structure": {"about": "In Å, from the slab's nearest atom, with z along the outward normal.", "cell_ang": [[12.048, 0.0, 0.0], [-0.184, 12.041, 0.0], [0.0, 0.0, 35.0]], "adsorbate": ["Si 2.33 -1.78 0.00", "H 1.03 -1.15 -0.40", "H 2.93 -2.57 -1.09", "C 3.90 1.23 2.11", "C 2.97 0.72 1.01", "N 3.41 -0.53 0.40", "C 4.79 -0.56 -0.11", "C 5.04 0.42 -1.25", "H 4.08 0.47 2.86", "H 4.86 1.55 1.70", "H 3.44 2.10 2.59", "H 1.97 0.56 1.44", "H 2.86 1.50 0.25", "H 5.49 -0.37 0.71", "H 5.00 -1.58 -0.44", "H 4.90 1.45 -0.95", "H 4.37 0.21 -2.09", "H 6.06 0.31 -1.61", "C 1.90 -2.06 3.50", "C 1.04 -2.49 2.33", "N 1.78 -2.97 1.15", "C 2.68 -4.11 1.40", "C 1.96 -5.34 1.91", "H 2.63 -1.30 3.19", "H 2.45 -2.90 3.93", "H 1.28 -1.63 4.29", "H 0.34 -3.27 2.64", "H 0.41 -1.65 2.00", "H 3.19 -4.34 0.46", "H 3.48 -3.83 2.11", "H 1.54 -5.19 2.91", "H 1.14 -5.62 1.24", "H 2.66 -6.18 1.96"], "nearest_atoms_of_the_slab": ["H 0.00 0.00 0.00", "H 0.29 -3.54 0.32", "O -0.64 0.72 0.10", "H 7.95 -0.93 0.29", "O 2.27 -2.72 -3.56", "O 2.28 2.54 -2.04", "O 2.00 -0.07 -3.10", "O 8.26 1.43 -2.56", "O 7.45 -1.89 -2.23", "O -0.66 -3.77 0.15", "O 7.75 -1.88 0.42", "O 6.53 -3.88 -0.77", "O 5.06 -5.98 -0.81", "O 3.26 -5.05 -2.48", "O 7.42 2.83 -0.39", "O 0.46 3.15 -0.33", "Si 8.55 1.87 -1.01", "O 2.79 -7.18 -0.87", "O 8.65 0.54 -0.08", "O 4.45 2.39 -4.17", "Si 7.74 -2.80 -0.88", "Si 3.87 -6.39 -1.80", "Si 2.32 -4.35 -3.62", "Si 1.49 3.82 -1.39", "O -1.00 -2.83 -2.33", "Si 1.49 1.48 -3.00", "H 7.36 3.77 -0.62", "O -0.02 1.51 -2.39"]}}, "orbital_levels_from_the_vacuum_eV": {"about": "A thin slab's edges differ from a thick crystal's, and may be those of either face. An empty level within 1.2 eV of the vacuum is left out.", "r²SCAN+rVV10": {"clean_slab_over_the_whole_zone": {"highest_filled": -8.15, "lowest_empty": -1.94}, "free_adsorbate": {"highest_filled": -4.99}, "with_the_adsorbate_on_the_mesh": {"highest_filled": -5.43, "lowest_empty": -1.61, "shares_of_those_on_the_adsorbate": [0.97, 0.06]}}, "HSE06": {"clean_slab_over_the_whole_zone": {"highest_filled": -9.09, "lowest_empty": -1.75}, "free_adsorbate": {"highest_filled": -5.65}, "with_the_adsorbate_on_the_mesh": {"highest_filled": -6.07, "lowest_empty": -1.38, "shares_of_those_on_the_adsorbate": [0.97, 0.05]}}}, "runs_below": "They are those on the slab with its adsorbate, and any that ran out of memory. The references' had like inputs, and are left out with their warnings. The first steps were stopped after six on purpose, which the DFT code can call a failure.", "run_times": ["relaxations with a learned potential, and not DFT (134 atoms): 42 s on one shared H100.", "search for poses with the learned potential PET-MAD-S 1.6.0 and D3 (134 atoms): 1,305 s on 16 vCPUs (Intel Xeon).", "r²SCAN+rVV10 first steps from several poses in the DFT code, 3 runs (134 atoms): 261 to 504 s each on 8 vCPUs (AMD EPYC).", "r²SCAN+rVV10 relaxation, 4 runs (134 atoms): 179 to 448 s each on 8 vCPUs (AMD EPYC).", "run in the DFT code that needed more memory, 3 runs: 104 to 117 s each on 8 vCPUs (AMD EPYC).", "r²SCAN+rVV10 single point, 3 runs (134 atoms): 103 to 126 s each on 16 vCPUs (AMD EPYC).", "rev-vdW-DF2 and RPBE single points (134 atoms): 51 s on 8 vCPUs (AMD EPYC).", "HSE06 single point (134 atoms): 12 s on one H200.", "ωB97M-V single point (134 atoms): 21 s on one H200."]}